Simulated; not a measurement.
{"formula": "Na3ScCr2O6", "space_group": "C2/m", "property": "Bader charges", "method": {"name": "r²SCAN+U (U = 1 eV on Cr), with Bader's analysis of the density", "program": "our DFT code", "known_error": "In our tests on over 100 crystals, our DFT code's and VASP's mean charges of an element differed by 0.01 e in the median, and by about 0.3 e at most, in perchlorates, where our DFT code's match a calculation with all the electrons."}, "notes": ["A Bader charge is not an oxidation state: in a salt it's usually smaller, and in an alloy it also counts how the atoms share the space.", "Our own script averages the atoms' charges, and gives any maximum of the density on a bond between two like atoms of a non-metal or metalloid to those atoms.", "The remaining notes are on the crystal's structure and ground state.", "In our tests on oxides, the gap in r²SCAN with a U missed measured ones by 0.5 eV on average, and was about as often too wide as too narrow.", "r²SCAN+U can choose the wrong magnetic order, or give one to a crystal that really has none."], "structure": {"cell": {"a": 5.249, "b": 9.092, "c": 5.628, "beta": 108.1}, "sites": [["Na", "2a", 0, 0, 0], ["Na", "4g", 0, 0.3316, 0], ["Sc", "2d", 0, 0.5, 0.5], ["Cr", "4h", 0, 0.1666, 0.5], ["O", "4i", 0.2231, 0, 0.7024], ["O", "8j", 0.2392, 0.3279, 0.7012]], "relaxed_in": "r²SCAN+U (U = 1 eV on Cr)", "starting_structure": "a calculated one from the Alexandria database"}, "values": {"mean_charges_e": {"Na": 0.86, "Sc": 2.05, "Cr": 1.82, "O": -1.38}, "mean_basin_volumes_Å3": {"Na": 7.6, "Sc": 8.1, "Cr": 8.0, "O": 13.5}}, "ground_state": {"method": "r²SCAN+U", "program": "our DFT code", "energy_above_hull_meV_per_atom": 15, "magnetic_order": "antiferromagnetic"}, "run_times": {"this_property": ["Our DFT code, r²SCAN+U single point with Bader charges (12 atoms, 288 k-points, spin-polarised): 43 s on 16 vCPUs (Intel Xeon)."]}}